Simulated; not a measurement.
{"series": "The resistivity of Ag in place of an atom in conductors for wiring (those whose own defects typically add over 60 µΩ·cm per at.%)", "what_changes": "the conductor, and the site in a compound", "about": "These values are gathered from the members' own records, and the series may have further members that aren't given here. A pair of members is compared in the methods that have both. The methods disagree on it if two put it in opposite orders, each by more than any stated margin, and it's otherwise too close to tell if one is within that margin. Signs are counted likewise. A percentage is null where the mean size is within the margin. Agreement between methods doesn't show that they're right.", "quantities": [{"quantity": "the added resistivity in the dilute limit, in µΩ·cm per at.%, as a mean over directions", "methods_and_checks": ["The cold residual resistivity of a lone relaxed defect, by plane-wave PAW DFT, with no spin–orbit coupling. This method passed its lab check on elemental metals. The main method differed from the measured residual resistivities of 67 solutes and vacancies, in 12 elemental metals, by 30% on average, where our limit for passing is 35%. The 6 vacancies were off by a factor of 1.6 on average (5 too high), and the 12 solutes in cobalt by a factor of 1.6 on average (11 too low). The worst was a magnetic solute, too low by a factor of 4.9 in r²SCAN, but within a quarter in three other functionals. The main method differed from 6 less certain values, among them Ru's only two, by a factor of 2.3 on average. We found no measurement for Rh, Ir or a compound."], "members": [{"member": "CoSi: Ag on the Co site", "note": "Its final runs have a smearing of 0.03 eV, in place of our usual 0.1, unless this note says otherwise. Defects add very much in this crystal, as they do in semimetals. The value is only the slope at vanishing concentration, with the pure, cold crystal's Fermi level. A whole at.% would shift and blur the bands, and may add far less, as it may at room temperature. The small cell's value is 62% higher, so the large one's may not have converged. In r²SCAN, PBEsol, RPBE and LAK the program warns that the defect's disturbance fills the supercell.", "r²SCAN": 282.0, "PBEsol": 243.0, "RPBE": 238.0, "LAK": 327.0}, {"member": "CoSi: Ag on the Si site", "note": "Its final runs have a smearing of 0.03 eV, in place of our usual 0.1, unless this note says otherwise. Defects add very much in this crystal, as they do in semimetals. The value is only the slope at vanishing concentration, with the pure, cold crystal's Fermi level. A whole at.% would shift and blur the bands, and may add far less, as it may at room temperature. The small cell's value is 50% higher, so the large one's may not have converged. It has a moment only in r²SCAN, and r²SCAN tends to overstate metals' moments.", "r²SCAN": 650.0, "PBEsol": 518.0, "RPBE": 532.0}, {"member": "MoSi2: Ag on the Mo site", "note": "Defects add very much in this crystal, as they do in semimetals. The value is only the slope at vanishing concentration, with the pure, cold crystal's Fermi level. A whole at.% would shift and blur the bands, and may add far less, as it may at room temperature.", "r²SCAN": 141.0, "PBEsol": 128.0, "RPBE": 130.0, "LAK": 154.0}, {"member": "MoSi2: Ag on the Si site", "note": "Defects add very much in this crystal, as they do in semimetals. The value is only the slope at vanishing concentration, with the pure, cold crystal's Fermi level. A whole at.% would shift and blur the bands, and may add far less, as it may at room temperature. The small cell's value is 73% higher, so the large one's may not have converged. Its r²SCAN energy of formation is about 0.3 eV lower than in the small cell, and so may not have converged. In r²SCAN, PBEsol, RPBE and LAK the program warns that the defect's disturbance fills the supercell.", "r²SCAN": 117.0, "PBEsol": 87.7, "RPBE": 97.7, "LAK": 163.0}], "agreement": {"margin": 0.1, "PBEsol against r²SCAN": {"on_each_member's_sign": {"agree": 4, "disagree": 0}, "on_each_pair's_order": {"agree": 6, "disagree": 0}, "mean_difference": -53.3, "mean_absolute_difference_as_percent_of_the_mean_size": 17.9, "mean_absolute_difference_in_changes_between_members_as_percent_of_their_mean_size": 21.1}, "RPBE against r²SCAN": {"on_each_member's_sign": {"agree": 4, "disagree": 0}, "on_each_pair's_order": {"agree": 6, "disagree": 0}, "mean_difference": -48.1, "mean_absolute_difference_as_percent_of_the_mean_size": 16.2, "mean_absolute_difference_in_changes_between_members_as_percent_of_their_mean_size": 19.9}, "LAK against r²SCAN": {"on_each_member's_sign": {"agree": 3, "disagree": 0}, "on_each_pair's_order": {"agree": 2, "disagree": 1}, "mean_difference": 34.7, "mean_absolute_difference_as_percent_of_the_mean_size": 19.3, "mean_absolute_difference_in_changes_between_members_as_percent_of_their_mean_size": 20.0}}}]}